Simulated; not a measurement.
{"formula": "Am2ClF6", "space_group": "C2/m", "property": "magnetic ground state among collinear orders", "method": {"name": "r²SCAN", "program": "dft", "known_error": "On compounds of Ce, Yb and the actinides in our tests, it told rightly whether a magnet has a net moment or is an antiferromagnet in 29 of 41, and gave moments to 30 of 43 that have no magnetic order."}, "notes": ["The moments are spins alone, and a site's is that within a sphere whose radius is about 0.4 of its atom's shortest bond.", "The values with spin–orbit coupling rest on a further run, with no atom moved and the spins started along c. All the others leave it out.", "The polarisation is averaged over about 0.1 eV.", "Nearly all the compounds of Am from which the hull is built are copies of like elements' compounds, so a missing competing phase is likelier than usual.", "A partly filled 5f shell has several states in r²SCAN, and a calculation can end in one that is up to 0.1 eV per atom above the lowest, with another gap and another ranking of the magnetic orders. An order of the 5f electrons can distort a crystal far more here than it really does: in our tests it strained a cubic one by 3.5%. In our tests against measurement, r²SCAN bound trivalent americium too weakly, by about 0.8 eV for each Am atom, and tetravalent by 0.4. So it can make americium divalent where it really isn't.", "The moments on americium are the spins alone, without the orbital moment, which opposes the spin and is usually as large or larger. The real moments on americium, and their order, may be quite different, or they may vanish.", "r²SCAN can give a metal moments that are too large, or that the real one lacks, and can choose the wrong order."], "caution": "Some of these results are doubtful; see the notes after them.", "values": {"magnetic_order": "ferromagnetic", "kind_of_order_is_decided_in_this_method": false, "net_moment_μB_per_formula_unit": 11.0, "magnetisation_T": 0.94, "site_moments_μB": {"Am": 5.06, "Cl": -0.1}, "spin_polarisation_at_fermi_level_percent": 100, "whole_band_gap_of_the_insulating_spin_eV": 3.86, "with_spin_orbit": {"sizes_of_spin_moments_μB": {"Am": 4.87}, "net_spin_moment_μB_per_formula_unit": 10.67}, "without_it_on_the_same_k_points": {"sizes_of_spin_moments_μB": {"Am": 5.06}, "net_spin_moment_μB_per_formula_unit": 11.0}, "list_of_orders_from_another_structure_or_filling": [{"order": "spins opposed in none of the Am–Am pairs at 3.84 Å, half at 4.07 Å, 1/4 at 4.23 Å, none at 5.42 Å and half at 7.24 Å", "energy_meV_per_magnetic_atom": -3.0}, {"order": "parallel spins", "energy_meV_per_magnetic_atom": 0}, {"order": "spins opposed in none of the Am–Am pairs at 3.84 Å, all at 4.07 Å, half at 4.23 Å, none at 5.42 Å and all at 7.24 Å", "energy_meV_per_magnetic_atom": 0.2}, {"order": "spins opposed in all of the Am–Am pairs at 3.84 Å, none at 4.07 Å, half at 4.23 Å, none at 5.42 Å and all at 7.24 Å", "energy_meV_per_magnetic_atom": 1.8}, {"order": "spins opposed in none of the Am–Am pairs at 3.84 Å, none at 4.07 Å, half at 4.23 Å, all at 5.42 Å and all at 7.24 Å", "energy_meV_per_magnetic_atom": 20}]}, "structure": {"cell": {"a": 8.216, "b": 9.252, "c": 4.056, "beta": 117.53}, "sites": [["Am", "4g", 0, 0.2926, 0], ["Cl", "2a", 0, 0, 0], ["F", "4i", 0.3343, 0, 0.808], ["F", "8j", 0.1654, 0.2846, 0.6712]], "relaxed_in": "r²SCAN", "starting_structure": "a guess, made by putting other elements into another crystal's structure, with its cell estimated from like compounds, by learned potentials and a fit to DFT's volumes"}, "ground_state": {"method": "r²SCAN", "program": "dft", "energy_above_hull_meV_per_atom": 89}, "notes_on_the_results": {"notes": ["By their coarse meshes of k-points, the list's energies can be several meV off.", "The runs in the list of orders had another structure, spin state or filling of the orbitals than the ground state, so their energies don't measure the coupling of its spins.", "The crystal's relaxation began in space group Immm with 9 atoms in the primitive cell, and didn't keep that symmetry.", "The magnetic order is undecided, since the lowest states are too close to rank with confidence. One of them has opposed spins and no net moment, and the values are for another. The pairs that Cl bridges at over 140° are Am–Cl–Am at 5.41 Å (180°).", "This is the lowest state found from 13 collinear starts. The list's distances and energies, per Am, are from rougher runs with fewer k-points, on the structure to which parallel spins first relaxed. With the two compared states relaxed and with the full k-points, the best other state of short period (spins opposed in none of the pairs at 3.84 Å, all at 4.07 Å, half at 4.23 Å, none at 5.42 Å and all at 7.24 Å) lies 4.7 meV per Am higher. An order that turns over less often, as with two layers up and two down, or unevenly, as with one spin in four, lies closer to parallel spins, at +2.4 meV per Am with the full k-points, but isn't counted as the best other state. The list leaves out further states, from +6.3 up.", "Parallel spins gain 21 meV per Am by a distortion that changes the crystal's symmetry, to which an opposed order led, and the comparison allows for that. Much of that gain may come from another filling of the f orbitals, and not from the atoms' moves.", "It is a half-metal, with its gap in the minority spin. r²SCAN puts the filled 5f levels of americium too high and the empty ones too low, which can close a gap, and then makes its magnetic order and spin polarisation unreliable. Such salts are usually insulators, so the real crystal may well have a gap.", "Spin–orbit coupling takes the ground state's density of states at the Fermi level from 0.50 to 0.72 per eV per atom. So large a change may come from a sharp peak, and is then unreliable."]}}